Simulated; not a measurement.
{"formula": "YCuW2O8", "space_group": "P-1", "property": "elastic stiffness", "method": {"name": "r²SCAN, from the stresses under strains of about 1% with the atoms relaxed, at 0 K", "program": "dft", "known_error": "In our tests of r²SCAN on semiconductors and insulators without moments, the bulk modulus was typically 6% from the measured one (167 crystals), and the shear modulus 4%, mostly too high (57)."}, "notes": ["The constants are the independent ones, in Voigt's notation, with x along a and y in the plane of a and b.", "The first three moduli are a polycrystal's, as Hill's means of Reuss's and Voigt's bounds, and they give the sound speeds and the Debye temperature. The hydrostatic bulk modulus is a single crystal's, in the limit of zero pressure. The minimum conductivity is Cahill's estimate of what vibrations alone would carry in the same solid fully disordered, at high temperature, and isn't the crystal's.", "An elastically stable crystal can still have unstable vibrations.", "The values leave out spin–orbit coupling.", "The remaining notes are on the crystal's structure and ground state.", "A real form can lie above another if it is made at high pressure or temperature. DFT can also misrank two forms, as r²SCAN puts rutile above anatase, and hcp Co above bcc.", "r²SCAN binds monovalent Cu in oxides too weakly against divalent Cu and the metal, by about 0.1 eV for each Cu atom in our test against measurement. So it makes Cu₂O unstable against CuO and Cu, though the real one is stable.", "r²SCAN puts Cu's and Ag's filled d levels too high, so such a compound's gap is typically 0.8 to 1.5 eV too narrow, and can close."], "structure": {"cell": {"a": 4.999, "b": 6.013, "c": 6.038, "alpha": 109.62, "beta": 91.91, "gamma": 113.13}, "sites": [["Y", "1a", 0, 0, 0], ["Cu", "1f", 0.5, 0, 0.5], ["W", "2i", 0.2439, 0.4799, 0.6714], ["O", "2i", 0.007, 0.255, 0.7868], ["O", "2i", 0.0323, 0.6935, 0.6685], ["O", "2i", 0.457, 0.2958, 0.5242], ["O", "2i", 0.4906, 0.2662, 0.0717]], "relaxed_in": "r²SCAN", "starting_structure": "a calculated one from the Materials Project"}, "values": {"bulk_modulus_GPa": 97.7, "shear_modulus_GPa": 49.4, "young_modulus_GPa": 127, "poisson_ratio": 0.28, "elastically_stable": true, "elastic_constants_GPa": {"C11": 173, "C12": 96.5, "C13": 53.0, "C22": 243, "C23": 82.4, "C33": 112, "C44": 54.7, "C55": 58.5, "C66": 58.5, "C14": 11.4, "C15": 19.3, "C16": -10.6, "C24": 5.4, "C25": 11.6, "C26": -39.5, "C34": 5.4, "C35": -13.7, "C36": -21.1, "C45": -14.3, "C46": -0.4, "C56": 8.3}, "density_g_per_cm3": 6.97, "hydrostatic_bulk_modulus_GPa": 85.1, "bulk_modulus_bounds_GPa": [85.1, 110], "shear_modulus_bounds_GPa": [44.7, 54.1], "universal_anisotropy_index": 1.4, "bulk_over_shear_modulus": 1.98, "young_moduli_along_x_y_z_GPa": [120, 146, 73.2], "linear_compressibilities_along_x_y_z_per_TPa": [3.38, 0.98, 7.39], "longitudinal_sound_speed_km_per_s": 4.84, "transverse_sound_speed_km_per_s": 2.66, "mean_sound_speed_km_per_s": 2.97, "debye_temperature_K": 377, "minimum_lattice_thermal_conductivity_W_per_m_K": 1.0}, "ground_state": {"method": "r²SCAN", "program": "dft", "energy_above_hull_meV_per_atom": 21, "magnetic_order": "none"}, "notes_on_the_results": {"notes": ["The remaining notes are on the crystal's structure and ground state.", "Another structure of this formula, a measured one (COD 2002699) in space group P2/c, lies 6 meV per atom below the crystal."]}, "run_times": {"this_property": ["r²SCAN relaxation in a fixed cell for the elastic constants, 13 runs (12 atoms, 120 k-points): from 12 s to 16 s (both of those: 5 steps) on 16 vCPUs (AMD EPYC), summing to 3.0 min."]}}